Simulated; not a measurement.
{"formula": "BaAuSnTe3", "space_group": "P2_1/m", "property": "orbital make-up of the electronic states", "method": {"name": "r²SCAN+rVV10, with Löwdin's projections of the states", "program": "our DFT code", "known_error": "In our tests on 61 crystals, our DFT code and VASP agreed within 0.05 eV on a centre and 1 point on a share nine times in ten, but another choice of orbitals often changes a share by 10 to 60% of itself, and typically moves a centre by 0.1 eV, or by 0.3 for an early metal's d and 0.7 for a metal's p."}, "notes": ["Our DFT code projects the states on free atoms' orbitals, made orthogonal by Löwdin's method, and our own script averages over energy, so counts and shares are approximate.", "A shell's centre is the mean energy of the middle 80% of its filled states, over all its element's atoms, and its marks are the means around their 10% and 90% points. Its count includes its share of the bonds, so a formally empty shell has one too.", "Energies are from the Fermi level, and states are counted down to −12 eV, or −17 for Ba 5p, Sn 5s, Sn 5p, Te 5s and Te 5p. A shell may have gaps between its marks, so its centre is a mean and needn't be a level. Weight in a distant band can pull a mark far out, and the centre too.", "Densities of states are of both spins, and are converged to about 5%, except beside narrow peaks and in dips. Those at the Fermi level are averaged over about 0.1 eV, so beside a steep edge they take in its tail.", "The rest of the states lies in shells that aren't named, such as most elements' outer s, or in no orbital, as between the atoms. Most metals' empty p shells aren't projected on, so their neighbours' counts and shares take in part of that weight.", "The empty d shell of Ba is projected on for the shares, and not for the counts.", "The d shell of Ba is wide enough to take in part of the neighbours' states, so its weight at the Fermi level can be too high.", "These states are calculated without spin–orbit coupling, which would split Au 5d, Ba 5p, Sn 5p and Te 5p."], "values": {"filled_shells": {"Ba 5p": {"electrons_per_atom": 6.0, "centre_eV": -13.52, "lower_mark_eV": -13.7, "upper_mark_eV": -12.9}, "Au 5d": {"electrons_per_atom": 9.7, "centre_eV": -4.42, "lower_mark_eV": -6.0, "upper_mark_eV": -2.6}, "Sn 5s": {"electrons_per_atom": 1.8, "centre_eV": -6.16, "lower_mark_eV": -9.9, "upper_mark_eV": -0.4}, "Sn 5p": {"electrons_per_atom": 2.0, "centre_eV": null, "lower_mark_eV": null, "upper_mark_eV": -1.9}, "Te 5s": {"electrons_per_atom": 1.8, "centre_eV": -11.0, "lower_mark_eV": -12.1, "upper_mark_eV": -7.8}, "Te 5p": {"electrons_per_atom": 4.7, "centre_eV": -2.32, "lower_mark_eV": -5.3, "upper_mark_eV": -0.8}}, "states_at_the_fermi_level_per_eV_per_atom": 0.35, "mean_states_per_eV_per_atom_in_ranges_from_the_fermi_level": {"−1.5 to 0 eV": 0.68, "−0.3 to 0 eV": 0.43, "0 to 0.3 eV": 0.34, "0 to 1.5 eV": 0.13}, "shares_at_the_fermi_level_percent": {"Te 5p": 61, "Sn 5s": 18, "Ba 5d": 7, "Au 5d": 7, "Sn 5p": 2, "Te 5s": 1, "the rest": 5}, "states_at_the_fermi_level_per_eV_per_atom_of_its_element": {"Ba 5d": 0.15, "Au 5d": 0.14, "Sn 5s": 0.38, "Sn 5p": 0.041, "Te 5s": 0.007, "Te 5p": 0.43}}, "structure": {"cell": {"a": 9.411, "b": 4.441, "c": 9.918, "beta": 105.3}, "sites": [["Ba", "2e", 0.1807, 0.25, 0.234], ["Au", "2e", 0.0866, 0.25, 0.541], ["Sn", "2e", 0.6608, 0.25, 0.1309], ["Te", "2e", 0.1147, 0.25, 0.8699], ["Te", "2e", 0.5529, 0.25, 0.8175], ["Te", "2e", 0.7495, 0.25, 0.4591]], "relaxed_in": "r²SCAN+rVV10", "starting_structure": "a calculated one from the Alexandria database"}, "ground_state": {"method": "r²SCAN+rVV10", "program": "our DFT code", "energy_above_hull_meV_per_atom": 78, "magnetic_order": "none"}, "notes_on_the_results": {"notes": ["Part of Sn 5p lies far down, among the s bands, which pull its lower mark down to −11.0 eV, and can pull its centre too, which comes out at −4.13 eV, so neither is given as a value.", "Within 1.5 eV of the Fermi level the density of states, per eV and atom and averaged over about 0.1 eV, is highest (1.31) at −1.25 eV. It stays above half of that from −2.12 to −0.83 eV, which reaches beyond those 1.5 eV. Unaveraged, it is under 0.002, as in a gap or a very light band, from about +0.68 to +0.93 eV."]}, "run_times": {"this_property": ["Our DFT code, r²SCAN+rVV10 single point with density of states, 2 runs (12 atoms, 128 k-points, 840-point k-mesh for the density of states): 60 to 72 s each on 16 vCPUs (AMD EPYC).", "Of these, the runs added for the analysis of the shells (methods run: r²SCAN+rVV10) used 19 vCPU-minutes.", "Of these, the runs added for the analysis of the Fermi level (methods run: r²SCAN+rVV10) used 16 vCPU-minutes.", "A calculation may also rest on runs that weren't added for it."]}}